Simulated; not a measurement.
{"formula": "Pt3Ge", "space_group": "C2/m", "property": "surface energy and work function", "of": {"face": "(1 1 0)", "termination": "Pt, with Pt2Ge at 0.37 Å beneath it as cut"}, "method": {"name": "r²SCAN on a slab", "program": "dft", "known_error": "In our r²SCAN tests, work functions were 0.2 eV too low on average and up to 0.7 (37 faces of 16 crystals), and five elements' mean surface energies within 21% of measurement; compounds' are untested."}, "notes": ["The surface stress is rough: in our test on one face of a metal, it went from 0.8 to 1.9 N/m with the mesh and the thickness.", "The cut breaks 22.5 Pt–Pt (2.79 to 2.88 Å) and 15.0 Pt–Ge (2.50 to 3.06 Å) bonds per nm², for the two new faces together.", "The slab is bare and stoichiometric. A learned potential (PET-OMat) chose its cut and starting positions, from which r²SCAN relaxed it. A reconstruction may have been missed, and no other thickness was tried.", "The values leave out spin–orbit coupling."], "structure": {"cell": {"a": 7.864, "b": 7.893, "c": 5.478, "beta": 133.67}, "sites": [["Pt", "4g", 0, 0.1946, 0], ["Pt", "4h", 0, 0.2675, 0.5], ["Pt", "4i", 0.2789, 0, 0.6147], ["Ge", "4i", 0.2775, 0, 0.0572]], "relaxed_in": "r²SCAN", "starting_structure": "a calculated one from the Alexandria database", "slab": {"atoms": 24, "thickness_A": 13.8, "surface_cell": {"a": 5.48, "b": 5.59, "gamma": 119.6}}}, "values": {"surface_energy_J_per_m2": 1.35, "work_function_eV": 5.33, "tensile_surface_stress_averaged_over_directions_N_per_m": 3.9, "outer_atoms_move_out_from_slab_middle_A": {"Pt": -0.2}}, "ground_state": {"method": "r²SCAN", "program": "dft", "energy_above_hull_meV_per_atom": 3, "magnetic_order": "none"}, "notes_on_the_results": {"notes": ["Another cut of this face gives 1.34 J/m².", "The remaining notes are on the crystal's structure and ground state.", "Spin–orbit coupling takes the ground state's density of states at the Fermi level from 0.18 to 0.13 per eV per atom."]}, "run_times": {"this_property": ["The learned potential PET-OMat, first guess at the structure, which DFT may not use (8 atoms): 9 s on 4 vCPUs (AMD EPYC).", "The learned potential PET-OMat, screening and relaxations of candidate slabs, 3 runs (at most 112 atoms): from 35 s (1 face) to 3.1 min (12 faces) on 16 vCPUs, summing to 4.8 min.", "r²SCAN relaxation in a fixed cell, 7 runs (cell with vacuum): from 38 s (24 atoms, 49 k-points, 5 steps) to 3.4 min (48 atoms, 25 k-points, 15 steps) on 16 vCPUs (AMD EPYC), summing to 8.7 min.", "r²SCAN single point, 10 runs: from 24 s (8 atoms, 1,500 k-points) to 78 s (48 atoms, 49 k-points, cell with vacuum) on 16 vCPUs, summing to 8.1 min.", "Together these used 5.8 vCPU-hours.", "These runs were for 7 cuts of its faces together."]}}